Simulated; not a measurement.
{"title": "HF adding across the Si–N back bond (to *NH) of (*N)₂(*NH)SiCl, with H₂O as the proton's relay, on β-Si₃N₄(0001) with 6.0 NH₂ and 6.0 NH per nm²", "sort": "addition across a back bond", "process": "chemical etching, by neutral molecules or atoms in a vacuum, with no ions, light or solvent", "equation": "(*N)₂(*NH)SiCl + HF(g) + H₂O(g) → (*N)₂SiClF···*NH₂ + H₂O(g)", "notation": "A star marks an atom that is bound to the rest of the solid, a dot a dangling bond, and (g) one molecule or atom in the gas.", "surface": "β-Si₃N₄(0001) with 6.0 NH₂ and 6.0 NH per nm². On the reacting Si atom, Cl took the place of NH₂.", "molecules": ["HF, hydrogen fluoride", "H₂O, water"], "series": [{"series": "A molecule breaks one of a surface atom's bonds (the proton's relay: H₂O; the surface: β-Si₃N₄(0001) with 6.0 NH₂ and 6.0 NH per nm²; the site: 1; the bond: to *NH (a back bond); the atom's end groups: Cl; the atom's bonds to the solid: 3)", "what_changes": "the etchant", "here": "HF"}, {"series": "A molecule breaks one of a surface atom's bonds (the etchant: HF; the surface: β-Si₃N₄(0001) with 6.0 NH₂ and 6.0 NH per nm²; the site: 1; the bond: to *NH (a back bond); the atom's end groups: Cl; the atom's bonds to the solid: 3)", "what_changes": "the proton's relay", "here": "H₂O"}, {"series": "A molecule breaks one of a surface atom's bonds (the etchant: HF; the proton's relay: H₂O; the surface: β-Si₃N₄(0001) with 6.0 NH₂ and 6.0 NH per nm²; the site: 1; the bond: to *NH (a back bond); the atom's bonds to the solid: 3)", "what_changes": "the atom's end groups", "here": "Cl"}, {"series": "A molecule breaks one of a surface atom's bonds (the etchant: HF; the proton's relay: H₂O; the atom's end groups: Cl; the atom's bonds to the solid: 3; the kind of bond: one to the solid)", "what_changes": "the surface and its site, and where an atom has unlike bonds the one that breaks", "here": "β-Si₃N₄(0001) with 6.0 NH₂ and 6.0 NH per nm²; site 1; (*N)₂(*NH)SiCl; bond to *NH (a back bond)"}], "method": {"slab": "The slab was cut from the bulk crystal, with five atomic planes. Its lowest layers are held at the bulk's places, and their cut bonds are capped with H. Its top was annealed with the learned potential PET-MAD-S 1.6, and r²SCAN+rVV10 then chose among several forms. For this record DFT relaxed all but the 60 held atoms of the slab's 157 (Si₄₅N₆₈H₄₃Cl), in a periodic cell of 13.16 by 13.16 Å at 120° (1.50 nm²) that is 25 Å high. The cell's sides and the held atoms' places were set beforehand, with our DFT code, another plane-wave PAW code.", "dft": "Plane-wave PAW DFT in VASP 6.6.1, with a cutoff of 500 eV, the Γ point alone, Gaussian smearing of 0.01 eV and a dipole correction. Each gas is one molecule in a box, at the same cutoff. The PAW datasets are VASP's Cl_h, F_GW_new, H_GW, N_GW_new, O_GW_new and Si, whose projectors are applied in real space on slabs. Structures were converged on r²SCAN+rVV10's own forces, to 0.03 eV/Å unless a doubt says otherwise, by our optimiser, in which a learned potential only chooses the next point. Each energy is then a single point from a fresh start, with its total moment held at a whole number. Where a closed shell on a slab had orbitals that polarise easily, or a narrow gap, a start with opposed moments was tried too, and a triplet if that won, if the gap was narrow or, in r²SCAN+rVV10, if one atom had filled and empty levels close together. A molecule with a small gap was tried at other total moments. Other methods began from r²SCAN+rVV10's moments, and on a slab kept an open shell's total. The lowest state is given, and that search can miss a lower one. The values in HSE06-D3(BJ), rev-vdW-DF2 and RPBE are such single points on r²SCAN+rVV10's structures, and not those methods' own minima or saddles. RPBE has no dispersion term, so can put a state that dispersion binds, as it does a large adsorbed molecule, far too high. Short launches in RPBE start each run, seed its spins, and print the charges of r²SCAN+rVV10's orbitals, which they then hold still. Their energies and forces, of which VASP can warn, aren't used. HSE06's exact exchange is on VASP's coarser grid (PRECFOCK = Fast), which by an estimate puts about 1% of such cases off by 0.02 to 0.05 eV, or over 10% of a small value.", "search": "Paths were searched with the potential PET-MAD (PET-MAD-S 1.6, learned from r²SCAN without spin), with D3(BJ) added. From 1 choice of reacting atoms it relaxed 162 poses with the bonds half made, tried to climb from 12 of them to saddles, and drove the bonds from 16 other starts, and found 16 paths, repeats included. 5 of the lowest paths were then tried in DFT. The record gives one that runs downhill from the gas if there is one, and otherwise the lowest, preferring those without side reactions. Each saddle has a negative curvature in DFT, and was followed down on both sides. A lower path, or another reaction altogether, may exist. Any barrier between the gas and the path's start wasn't searched for in DFT. Beside those counts, a second search from 28 new starts, with another learned potential, offered DFT two further paths. The path that is given came from it. The lowest product was also sought by a second search, from new starts. Adsorbed forms were then sought again, by 350 relaxations on PET-MAD, this time also keeping those in which a proton passes to a base. Some began on the nearby NH₂ groups, which was only tried for hydrogen halides. DFT relaxed 4 of the new forms, which gave the adsorbed complex.", "clusters": "A value “on a cluster” is the slab's in HSE06-D3(BJ), plus the named method's less HSE06-D3(BJ)'s on H11ClFN3OSi2, which is cut from each structure around the reacting atoms, with H on its 7 cut bonds. A gas is its own cluster. Those runs are PySCF's, all-electron and scalar-relativistic (X2C), with density fitting and no counterpoise correction. The functionals are in x2c-TZVPPall with added diffuse functions, and the VV10 and rVV10 terms are evaluated on densities that were converged without them. CCSD(T) is on restricted Hartree–Fock orbitals in x2c-TZVPPall, with a frozen core, and without the empty natural orbitals that MP2 and HSE06 hardly fill. MP2 adds those orbitals and the step to x2c-QZVPPall with diffuse functions, without extrapolating. Whatever the cluster leaves out, such as most of a molecule's binding by dispersion, stays the hybrid's. As a test of the cut, the change from r²SCAN+rVV10 to HSE06-D3(BJ) in the barrier differs by 0.14 eV between cluster and slab, or 8% of that value. In six steps of deposition, ωB97M-V's values on a cluster lay a mean 0.07 eV (6%) from its values on the whole slab in our DFT code, mostly binding more, and 0.19 eV (25%) for one adsorption.", "zero_point_terms": "They are harmonic, from the vibrations of 12 atoms at and around the reacting bonds, with all the others held. DFT's are from central differences of 0.03 Å, which soften the turning of an X–H, so that a free H₂'s or HF's reads up to about 200i cm⁻¹. "}, "known_errors": ["Where 17 saddles from the same search were set against experiments, mostly for small molecules on silicon and metals, r²SCAN+rVV10's energy from the gas was off by 0.38 eV on average (70% of their mean size), and too low in 16. Against seven measured activation energies of eliminations from silanes, halodisilanes and germanes in the gas, r²SCAN+rVV10 with zero-point terms was off by 0.18 eV on average (8%), and missed our mark on the changes between like reactions (0.28 eV off, or about 100% of their mean size). On those molecules ωB97M-V (7%) and CCSD(T) (5%) met our marks. The highest step of one atom's removal didn't predict the measured activation energies of eight whole etches of Si and SiO₂, and missed our mark. Three of those, all by halogens or their atoms, had a stage for which no path to a stable product was found, and the other five were off by 0.8 eV on average (about 80%). These checks, and any counts of repeated searches, are from calculations in our DFT code, another code. The quickest 26 of 28 steps that were searched afresh in both codes had the same sort of outcome, though in one a search found only a part of the path. Their r²SCAN+rVV10 barriers and other energies differed by a mean 0.018 eV (under 2%), and by at most 0.05 eV but for two reaction energies (0.13 and 0.28 eV), whose searches probably found different products. The other 2 weren't compared.", "In a random 44 steps with a whole barrier, a harder search from another seed moved that by a mean 0.04 eV (3%), and lowered no highest saddle by over 0.05 eV, but in two it found only a barrier 0.3 or 0.5 eV (5 or 48%) higher. Of eight with a partial or stray path, it lowered one by 1.05 eV (75% of those barriers' mean). Of 11 with no barrier, it gave a saddle in one. ", "Energies are electronic ones, extrapolated to no smearing, with no zero-point, thermal or entropy terms and no spin–orbit coupling. They hold for this slab and coverage, and the slab's size wasn't varied for this case.", "A lower adsorbed form may still lie nearby. "], "doubts": ["The crystal's own narrow channels run straight through the slab, to its held back.", "Some of these results are doubtful; see the notes after them."], "reacting_bonds": {"mechanism_searched": "The reacting Si atom gains F, and its N gains H. The proton goes by way of H₂O, which takes it and gives up one of its own. The learned potential found no product in which those two stay apart, so they may keep a dative bond (···).", "site_and_mechanism": "by a relay", "bonds_to_form": ["Si85–F158", "O160–H159", "N99–H161"], "bonds_to_break": ["F158–H159", "O160–H161"], "bonds_free_to_break_or_stay": ["Si85–N99"]}, "outcome": "Two saddles were found on the path.", "values": [{"quantity": "barrier", "definition": "The energy of saddle 1 less that of the adsorbed complex. It's the path's largest rise from a minimum to a later saddle. The path itself starts 0.35 eV above the latter, and no barrier between those two was calculated. Each method takes its own largest such value, among the sound states that it calculated, so in RPBE it's from the adsorbed complex to saddle 2.", "eV": {"r²SCAN+rVV10": 1.73, "CCSD(T) on a cluster": 1.93, "HSE06-D3(BJ)": 1.72, "rev-vdW-DF2": 1.61, "RPBE": 1.73, "ωB97M-V on a cluster": 1.85}, "agreement": "The slab's 3 methods with dispersion span 0.12 eV, or 7% of r²SCAN+rVV10's value.", "zero_point_term_to_add_eV": {"r²SCAN+rVV10": -0.1}}, {"quantity": "saddle's energy from the gas", "definition": "The energy of saddle 1 less that of the reactants apart. It's negative where the saddle lies below the gas's level. Each method takes its own largest such value, among the sound states that it calculated, so in RPBE it's from the reactants apart to saddle 2.", "eV": {"r²SCAN+rVV10": 0.25, "CCSD(T) on a cluster": 0.62, "HSE06-D3(BJ)": 0.39, "rev-vdW-DF2": 0.28, "RPBE": 1.11, "ωB97M-V on a cluster": 0.51}, "agreement": "The slab's 3 methods with dispersion agree on the sign, and span 0.14 eV, or 56% of r²SCAN+rVV10's value. RPBE, without dispersion, has the same sign as r²SCAN+rVV10.", "zero_point_term_to_add_eV": {"r²SCAN+rVV10": 0.06}}, {"quantity": "reverse barrier", "definition": "The energy of saddle 1 less that of intermediate 2. It's the largest such rise on the way back from the path's end.", "eV": {"r²SCAN+rVV10": 1.06, "CCSD(T) on a cluster": 1.06, "HSE06-D3(BJ)": 0.97, "rev-vdW-DF2": 0.97, "RPBE": 1.04, "ωB97M-V on a cluster": 1.06}, "agreement": "The slab's 3 methods with dispersion span 0.09 eV, or 8% of r²SCAN+rVV10's value.", "zero_point_term_to_add_eV": {"r²SCAN+rVV10": -0.08}}, {"quantity": "adsorption energy", "definition": "The energy of the adsorbed complex less that of the reactants apart. It's negative where the gas binds, before it reacts. Only places near the reacting sites were searched.", "eV": {"r²SCAN+rVV10": -1.47, "CCSD(T) on a cluster": -1.31, "HSE06-D3(BJ)": -1.33, "rev-vdW-DF2": -1.33, "RPBE": -0.62, "ωB97M-V on a cluster": -1.34}, "agreement": "The slab's 3 methods with dispersion agree on the sign, and span 0.14 eV, or 10% of r²SCAN+rVV10's value. RPBE, without dispersion, has the same sign as r²SCAN+rVV10.", "zero_point_term_to_add_eV": {"r²SCAN+rVV10": 0.16}}, {"quantity": "reaction energy, with further reactions", "definition": "The energy of the products apart less that of the reactants apart. It's negative where the step releases energy. The surface after was relaxed from this path's end, and may not be in its lowest form. It isn't that of the equation as written, since other bonds have changed too (in the surface after the step, Si85–Cl157 parted).", "eV": {"r²SCAN+rVV10": -1.1, "CCSD(T) on a cluster": -0.89, "HSE06-D3(BJ)": -0.95, "rev-vdW-DF2": -0.96, "RPBE": -0.59, "ωB97M-V on a cluster": -0.98}, "agreement": "The slab's 3 methods with dispersion agree on the sign, and span 0.15 eV, or 14% of r²SCAN+rVV10's value. RPBE, without dispersion, has the same sign as r²SCAN+rVV10.", "zero_point_term_to_add_eV": {"r²SCAN+rVV10": 0.12}}, {"quantity": "reaction energy to the lowest product found", "definition": "The same equation's energy, to the lowest product of a separate search over sites and conformers, which a learned potential proposed and DFT relaxed. No path to that product was calculated. This case's series take this value. Its route or site: by a relay. In it Si85 is bonded to F158, N79, N94, N99 and Cl157; N99 is bonded to H132, H161, Si72 and Si85; F158 is bonded to Si85; H161 is bonded to N99.", "eV": {"r²SCAN+rVV10": 0.12, "HSE06-D3(BJ)": 0.3, "rev-vdW-DF2": 0.17, "RPBE": 0.72}, "agreement": "The slab's 3 methods with dispersion agree on the sign, and span 0.18 eV, or 150% of r²SCAN+rVV10's value. RPBE, without dispersion, has the same sign as r²SCAN+rVV10."}, {"quantity": "reaction energy before anything leaves", "definition": "The energy of the path's end less that of the reactants apart.", "eV": {"r²SCAN+rVV10": -0.03, "CCSD(T) on a cluster": 0.25, "HSE06-D3(BJ)": 0.19, "rev-vdW-DF2": 0.09, "RPBE": 1.03, "ωB97M-V on a cluster": 0.14}, "agreement": "The slab's 3 methods with dispersion lie on both sides of zero, and span 0.22 eV.", "zero_point_term_to_add_eV": {"r²SCAN+rVV10": 0.22}}, {"quantity": "desorption energy of what leaves, with further reactions", "definition": "The energy of the products apart less that of the path's end. It includes the surface's relaxation afterwards, and no barrier to it was searched for. It isn't that of the equation as written, since other bonds have changed too (in the surface after the step, Si85–Cl157 parted).", "eV": {"r²SCAN+rVV10": -1.07, "CCSD(T) on a cluster": -1.13, "HSE06-D3(BJ)": -1.14, "rev-vdW-DF2": -1.05, "RPBE": -1.62, "ωB97M-V on a cluster": -1.12}, "agreement": "The slab's 3 methods with dispersion agree on the sign, and span 0.09 eV, or 8% of r²SCAN+rVV10's value. RPBE, without dispersion, has the same sign as r²SCAN+rVV10.", "zero_point_term_to_add_eV": {"r²SCAN+rVV10": -0.1}}], "rate_constants": {"about": "log₁₀ of rates in s⁻¹ over one saddle at one site, by harmonic transition-state theory. Each takes its method's energies, and r²SCAN+rVV10's quantum vibrations of the atoms that the zero-point terms cover, with those under 50 cm⁻¹ raised to that. The spread is that of the methods with dispersion. It isn't the whole error, since tunnelling, other paths, anharmonic motion and the other atoms' entropy are left out. None is given where a barrier is too low for the theory, or from a molecule that the method binds by under 3kT. They haven't been checked against measurements, and aren't rates of growth or etching.", "tables": [{"of": "From the adsorbed complex over saddle 1. The molecule can desorb instead, so this doesn't rank gases by how readily they react.", "rates": [{"celsius": 25, "log10_per_second": {"r²SCAN+rVV10": -15.2, "CCSD(T) on a cluster": -18.6, "HSE06-D3(BJ)": -15.0, "rev-vdW-DF2": -13.1, "RPBE": -14.9, "ωB97M-V on a cluster": -17.2}, "spread_in_decades": 5.5}, {"celsius": 250, "log10_per_second": {"r²SCAN+rVV10": -3.3, "CCSD(T) on a cluster": -5.3, "HSE06-D3(BJ)": -3.2, "rev-vdW-DF2": -2.2, "RPBE": -3.2, "ωB97M-V on a cluster": -4.5}, "spread_in_decades": 3.1}, {"celsius": 600, "log10_per_second": {"r²SCAN+rVV10": 3.0, "CCSD(T) on a cluster": 1.8, "HSE06-D3(BJ)": 3.0, "rev-vdW-DF2": 3.7, "RPBE": 3.1, "ωB97M-V on a cluster": 2.3}, "spread_in_decades": 1.9}]}]}, "notes": ["Where two minima follow each other on the path, the saddle between them wasn't located. They can differ in conformation or in bonding."], "states": {"about": "All of these are r²SCAN+rVV10's, unless a key names another method. An atom's number is its place in the cell, and a bonded neighbour is any atom within about 1.3 times the sum of the covalent radii, which at a saddle can be a mere contact. Energies count from the surface before the step, with any arriving gas far away. An imaginary wavenumber is from DFT's curvature along a direction that the optimiser's model gave, so its size is roughly a lower limit. Stiff vibrations are the harmonic ones above 1300 cm⁻¹, of the atoms around the reacting bonds alone. A slab's gap and edges are those of the whole thin slab at its k-points, surface states and underside included, so they aren't the material's own. Where a molecule has no bound empty level, its LUMO is a state of its box. The dipole is the whole cell's, and is positive where its positive end is on top. Bader's charges are from VASP's smooth valence density, in basins that critic2 found, and in tests lay up to 0.23 e from those of our DFT code (about 6% of Si's, and 10% of H's). ", "in_order": [{"state": "the surface before the step", "is": "a minimum", "lengths_Å": {"Si85–N99": 1.69}, "stiff_vibrations_per_cm": [3387], "bonded_neighbours_Å": {"Si85": "N99 1.69, N94 1.71, N79 1.72, Cl157 2.10", "N99": "H132 1.02, Si85 1.69, Si72 1.72"}, "bader_charges_e": {"Si85": 3.05, "N99": -2.02}, "gap_eV": {"r²SCAN+rVV10": 3.91, "HSE06-D3(BJ)": 4.36}, "band_edges_from_the_vacuum_eV": {"r²SCAN+rVV10": {"highest_filled": -4.51, "lowest_empty": -0.6}, "HSE06-D3(BJ)": {"highest_filled": -5.13, "lowest_empty": -0.77}}, "dipole_e_Å": 0.53, "angles_deg": {"Si85–N99–Si72": 127}}, {"state": "the first arriving gas", "is": "a molecule of HF", "lengths_Å": {"F158–H159": 0.92}, "stiff_vibrations_per_cm": [4055], "bonded_neighbours_Å": {"F158": "H159 0.92", "H159": "F158 0.92"}, "bader_charges_e": {"F158": -0.77, "H159": 0.77}, "homo_lumo_gap_eV": {"r²SCAN+rVV10": 9.72, "HSE06-D3(BJ)": 10.73}}, {"state": "the second arriving gas", "is": "a molecule of H₂O", "lengths_Å": {"O160–H161": 0.96}, "stiff_vibrations_per_cm": [1629, 3778, 3882], "bonded_neighbours_Å": {"O160": "H161 0.96, H162 0.96", "H161": "O160 0.96"}, "bader_charges_e": {"O160": -1.25, "H161": 0.62}, "homo_lumo_gap_eV": {"r²SCAN+rVV10": 7.19, "HSE06-D3(BJ)": 7.95}}, {"state": "the adsorbed complex", "is": "a minimum off the path, the lowest that was found with the gas whole, which may lie at another site", "energy_eV": -1.47, "lengths_Å": {"O160–H159": 3.98, "F158–H159": 1.03, "O160–H161": 0.98, "H159–N140": 1.46, "H161–N134": 1.87}, "stiff_vibrations_per_cm": [1681, 2075, 3334, 3447, 3484], "bonded_neighbours_Å": {"N134": "H138 1.02, H136 1.02, Si87 1.75", "N140": "H146 1.02, H144 1.02, Si89 1.75", "F158": "H159 1.03", "H159": "F158 1.03", "O160": "H162 0.98, H161 0.98", "H161": "O160 0.98"}, "bader_charges_e": {"N134": -1.61, "N140": -1.66, "F158": -0.82, "H159": 0.69, "O160": -1.35, "H161": 0.65, "sum over the atoms from the gas": -0.19}, "gap_eV": {"r²SCAN+rVV10": 4.26, "HSE06-D3(BJ)": 4.83}, "dipole_e_Å": -0.1}, {"state": "the path's start", "is": "a minimum", "energy_eV": -1.12, "lengths_Å": {"Si85–F158": 4.67, "O160–H159": 1.51, "N99–H161": 3.11, "F158–H159": 0.98, "O160–H161": 0.99, "Si85–N99": 1.7}}, {"state": "saddle 1", "is": "a saddle", "energy_eV": 0.25, "lengths_Å": {"Si85–F158": 3.9, "O160–H159": 1.28, "N99–H161": 1.13, "F158–H159": 1.09, "O160–H161": 1.52, "Si85–N99": 1.8}, "angles_deg": {"H159–F158–Si85": 59, "N99–Si85–F158": 75, "F158–H159–O160": 177, "H161–O160–H159": 114, "O160–H161–N99": 154, "Si85–N99–H161": 101}, "imaginary_wavenumber_per_cm": 424, "stiff_vibrations_per_cm": [1308, 1453, 1515, 1607, 2135, 2770, 3810], "bonded_neighbours_Å": {"Si85": "N94 1.69, N79 1.71, N99 1.80, Cl157 2.07", "N99": "H132 1.06, H161 1.13, Si85 1.80, Si72 1.84", "F158": "H159 1.09", "H159": "F158 1.09", "O160": "H162 0.96", "H161": "N99 1.13"}, "bader_charges_e": {"Si85": 3.04, "N99": -1.91, "F158": -0.82, "H159": 0.71, "O160": -1.28, "H161": 0.56}, "gap_eV": {"r²SCAN+rVV10": 4.34, "HSE06-D3(BJ)": 4.91}, "dipole_e_Å": -0.26}, {"state": "intermediate 1", "is": "a minimum", "energy_eV": 0.05, "lengths_Å": {"Si85–F158": 3.65, "O160–H159": 1.02, "N99–H161": 1.02, "F158–H159": 1.5, "O160–H161": 2.74, "Si85–N99": 1.82}}, {"state": "intermediate 2", "is": "a minimum", "energy_eV": -0.8, "lengths_Å": {"Si85–F158": 4.29, "O160–H159": 0.99, "N99–H161": 1.11, "F158–H159": 1.64, "O160–H161": 4.32, "Si85–N99": 1.79}, "stiff_vibrations_per_cm": [1363, 1523, 1665, 2133, 3135, 3243, 3843], "bonded_neighbours_Å": {"Si85": "N94 1.68, N79 1.71, N99 1.79, Cl157 2.07", "N99": "H132 1.04, H161 1.11, Si85 1.79, Si72 1.81", "F158": "none", "H159": "O160 0.99", "O160": "H162 0.96, H159 0.99", "H161": "N99 1.11"}, "bader_charges_e": {"Si85": 3.04, "N99": -1.89, "F158": -0.83, "H159": 0.67, "O160": -1.33, "H161": 0.53}, "gap_eV": {"r²SCAN+rVV10": 4.4, "HSE06-D3(BJ)": 4.94}, "dipole_e_Å": 0.03}, {"state": "saddle 2", "is": "a saddle", "energy_eV": 0.18, "lengths_Å": {"Si85–F158": 2.27, "O160–H159": 1.0, "N99–H161": 1.08, "F158–H159": 1.62, "O160–H161": 3.07, "Si85–N99": 1.81}, "angles_deg": {"H159–F158–Si85": 112, "N99–Si85–F158": 71, "F158–H159–O160": 169, "H161–O160–H159": 53, "O160–H161–N99": 132, "Si85–N99–H161": 112}, "stiff_vibrations_per_cm": [1311, 1578, 1682, 2475, 3130, 3170, 3814], "bonded_neighbours_Å": {"Si85": "N94 1.70, N79 1.79, N99 1.81, Cl157 2.12, F158 2.27", "N99": "H132 1.04, H161 1.08, Si72 1.79, Si85 1.81", "F158": "Si85 2.27", "H159": "O160 1.00", "O160": "H162 0.96, H159 1.00", "H161": "N99 1.08"}, "bader_charges_e": {"Si85": 3.03, "N99": -1.86, "F158": -0.83, "H159": 0.69, "O160": -1.32, "H161": 0.53}, "gap_eV": {"r²SCAN+rVV10": 4.11, "HSE06-D3(BJ)": 4.69}, "dipole_e_Å": -0.03}, {"state": "the path's end", "is": "a minimum", "energy_eV": -0.03, "lengths_Å": {"Si85–F158": 1.74, "O160–H159": 0.97, "N99–H161": 1.06, "F158–H159": 1.86, "O160–H161": 3.23, "Si85–N99": 1.87}, "stiff_vibrations_per_cm": [1339, 1612, 1651, 2701, 3092, 3635, 3732], "bonded_neighbours_Å": {"Si85": "N94 1.72, N79 1.84, N99 1.87, F158 1.74, Cl157 2.28", "N99": "H132 1.04, H161 1.06, Si72 1.76, Si85 1.87", "F158": "Si85 1.74", "H159": "O160 0.97", "O160": "H162 0.97, H159 0.97", "H161": "N99 1.06"}, "bader_charges_e": {"Si85": 3.06, "N99": -1.84, "F158": -0.87, "H159": 0.67, "O160": -1.3, "H161": 0.53}, "gap_eV": {"r²SCAN+rVV10": 3.96, "HSE06-D3(BJ)": 4.51}, "dipole_e_Å": 0.19}, {"state": "the surface after the step", "is": "a minimum", "lengths_Å": {"Si85–F158": 1.58, "N99–H161": 1.08, "Si85–N99": 1.8}, "stiff_vibrations_per_cm": [1303, 1616, 2519, 2999], "bonded_neighbours_Å": {"Si85": "F158 1.58, N94 1.69, N79 1.70, N99 1.80", "N99": "H132 1.05, H161 1.08, Si85 1.80, Si72 1.80", "F158": "Si85 1.58", "H161": "N99 1.08"}, "bader_charges_e": {"Si85": 3.14, "N99": -1.88, "F158": -0.86, "H161": 0.53}, "gap_eV": {"r²SCAN+rVV10": 4.44, "HSE06-D3(BJ)": 5.0}, "band_edges_from_the_vacuum_eV": {"r²SCAN+rVV10": {"highest_filled": -5.5, "lowest_empty": -1.06}, "HSE06-D3(BJ)": {"highest_filled": -6.11, "lowest_empty": -1.11}}, "dipole_e_Å": -0.32, "other_bonds_since_the_reactants": "Si85–Cl157 parted"}, {"state": "the leaving gas", "is": "a molecule of H₂O", "lengths_Å": {"O160–H159": 0.96}, "stiff_vibrations_per_cm": [1628, 3778, 3882], "bonded_neighbours_Å": {"H159": "O160 0.96", "O160": "H159 0.96, H162 0.96"}, "bader_charges_e": {"H159": 0.61, "O160": -1.21}, "homo_lumo_gap_eV": {"r²SCAN+rVV10": 7.2, "HSE06-D3(BJ)": 7.95}}]}, "structures": {"about": "Positions in Å of the reacting groups and the atoms that hold them, with the vacuum along +z. The minima and saddles are r²SCAN+rVV10's. The slab is periodic in its plane, so two bonded atoms may be printed a cell apart.", "the path's start": "Si72 -1.17 2.40 11.55; N79 1.96 1.38 11.56; Si85 1.53 2.26 12.97; N94 2.19 3.82 13.15; N99 -0.15 2.42 12.94; H132 -0.54 3.05 13.65; Cl157 2.05 1.27 14.77; F158 2.23 4.89 16.76; H159 1.51 4.23 16.77; O160 0.32 3.33 16.50; H161 0.03 3.84 15.70; H162 0.73 2.54 16.14", "saddle 1": "Si72 -1.18 2.38 11.59; N79 1.96 1.37 11.55; Si85 1.66 2.24 12.98; N94 2.21 3.83 13.09; N99 -0.13 2.42 13.09; H132 -0.28 3.39 13.50; Cl157 2.37 1.27 14.67; F158 0.99 3.65 16.56; H159 0.39 2.85 16.16; O160 -0.30 1.91 15.62; H161 -0.33 1.95 14.11; H162 0.16 1.11 15.91", "saddle 2": "Si72 -1.20 2.41 11.50; N79 1.93 1.39 11.64; Si85 1.58 2.21 13.19; N94 2.18 3.80 13.14; N99 -0.21 2.39 12.99; H132 -0.40 3.27 13.51; Cl157 2.65 1.09 14.63; F158 0.65 2.63 15.21; H159 0.26 1.26 15.98; O160 -0.04 0.36 16.29; H161 -0.77 1.74 13.65; H162 0.73 -0.19 16.10", "the path's end": "Si72 -1.21 2.41 11.48; N79 1.92 1.39 11.69; Si85 1.58 2.20 13.31; N94 2.22 3.79 13.16; N99 -0.23 2.43 12.94; H132 -0.43 3.33 13.44; Cl157 3.00 1.01 14.63; F158 0.90 2.34 14.91; H159 0.55 0.82 15.92; O160 0.14 -0.05 16.09; H161 -0.78 1.79 13.60; H162 0.67 -0.65 15.55"}, "notes_on_the_results": {"doubts": ["On the surface after the step, a further molecule has come loose.", "The products apart lie below the path's end, so the surface or the molecule has rearranged, and the desorption energy is no plain binding energy.", "By the surface after the step, Si85–Cl157 parted too. The equation doesn't show that, and the energies include it."]}, "run_times": ["search for the lowest product with the learned potential PET-MAD and D3(BJ), 3 runs (159 to 162 atoms): 620 to 985 s each on 16 vCPUs (AMD EPYC).", "search for the step's paths with the learned potential PET-MAD and D3(BJ) (162 atoms): 7,043 s on 16 vCPUs (AMD EPYC).", "starts for a second search with the learned potential PET-MAD and D3(BJ) (162 atoms): 562 s on 8 vCPUs (AMD EPYC).", "searches for saddles and their ends with a learned potential, and not DFT (162 atoms): 142 s on one shared H100.", "single points on a second search's paths with the learned potential PET-MAD and D3(BJ) (162 atoms): 562 s on 4 vCPUs (AMD EPYC).", "first guesses at the step's saddles with the learned potential PET-MAD and D3(BJ) (159 atoms): 696 s on 16 vCPUs (AMD EPYC).", "relaxations with a learned potential, and not DFT (159 atoms): 52 s on one shared H100.", "checks of the proposed structures with the learned potential PET-MAD and D3(BJ) (159 atoms): 40 s on 8 vCPUs (AMD EPYC).", "search for adsorbed complexes with the learned potential PET-MAD and D3(BJ), 3 runs (162 atoms): 1,001 to 1,345 s each on 16 vCPUs (AMD EPYC).", "single points of a molecule or a capped cluster in HSE06-D3(BJ), ωB97M-V, r²SCAN+rVV10, in a triple-zeta basis, in PySCF, 10 runs (2 to 19 atoms): 8 to 174 s each on 8 vCPUs (AMD EPYC, Intel Xeon).", "CCSD(T) of a molecule or a capped cluster in a triple-zeta basis, with MP2 in a quadruple-zeta one, in PySCF, 4 runs (2 to 14 atoms): 6 to 112 s each on 8 vCPUs (AMD EPYC, Intel Xeon).", "CCSD(T) of a molecule or a capped cluster in a triple-zeta basis, with MP2 in a quadruple-zeta one, in PySCF, 6 runs (16 to 19 atoms): 282 to 503 s each on 16 vCPUs (AMD EPYC, Intel Xeon)."]}